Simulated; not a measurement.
{"formula": "LaIrBN", "space_group": "P4/nmm", "property": "Bader charges", "method": {"name": "r²SCAN, with Bader's analysis of the density", "program": "our DFT code", "known_error": "In our tests on over 100 crystals, our DFT code's and VASP's mean charges of an element differed by 0.01 e in the median, and by about 0.3 e at most, in perchlorates, where our DFT code's match a calculation with all the electrons."}, "notes": ["A Bader charge is not an oxidation state: in a salt it's usually smaller, and in an alloy it also counts how the atoms share the space.", "Our own script averages the atoms' charges, and gives any maximum of the density on a bond between two like atoms of a non-metal or metalloid to those atoms.", "Electrons between the atoms, as in an electride, count as an atom's unless the density has a maximum there.", "The values leave out spin–orbit coupling."], "structure": {"origin_choice": 2, "cell": {"a": 3.878, "c": 7.573}, "sites": [["La", "2c", 0.25, 0.25, 0.3292], ["Ir", "2a", 0.75, 0.25, 0], ["B", "2c", 0.25, 0.25, 0.8561], ["N", "2c", 0.25, 0.25, 0.6591]], "relaxed_in": "r²SCAN", "starting_structure": "a calculated one from the Open Quantum Materials Database"}, "values": {"mean_charges_e": {"La": 1.79, "Ir": -0.69, "B": 0.88, "N": -1.98}, "mean_basin_volumes_Å3": {"La": 19.1, "Ir": 17.6, "B": 5.0, "N": 15.2}}, "ground_state": {"method": "r²SCAN", "program": "our DFT code", "energy_above_hull_meV_per_atom": 0, "magnetic_order": "none"}, "run_times": {"this_property": ["Our DFT code, r²SCAN single point with Bader charges (8 atoms, 810 k-points): 23 s on 4 vCPUs (AMD EPYC)."]}}